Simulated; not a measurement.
{"step": "CH3C(C)O* → CH3CO* + C*", "face": "Rh(111)", "about": "Part of a network of reactions for the thermal atomic layer deposition of Rh on itself. The slab was cut from the crystal at rev-vdW-DF2's lattice (a = 3.811 Å), and is 6.6 Å thick, with its lowest 50% of atoms held. In rev-vdW-DF2's tests of this slab with Cl, CO and an adatom, a finer k-mesh than the energies' moved an energy of adsorption by up to 0.01 eV (0.6%), a wider cell (where the site was the same) by 0.04 eV (2.1%), and more held layers by 0.06 eV (3.0%), where the percentages are of those energies' mean size. The clean slab has no moment in rev-vdW-DF2, but r²SCAN+rVV10 has a magnetic state that is 3 meV an atom lower, which isn't used.", "method": "Plane-wave PAW DFT in our DFT code. rev-vdW-DF2 made the structures and vibrations, from starts that learned potentials proposed, and r²SCAN+rVV10, optB88-vdW and RPBE are single points on those structures. optB88-vdW is close kin to rev-vdW-DF2, so their agreement shows little, and RPBE has no dispersion, so it binds large fragments too weakly. A star marks what is adsorbed. Each fragment is alone in its cell on a clean face, where a film that grows is crowded and rough. Energies are electronic, with no zero-point energy unless they say so. The slab is Rh64, with its lowest 32 atoms held, in a cell of 1.01 nm² by 25 Å, with a dipole correction. Its k-mesh is 2×2 shifted for structures and 3×3 shifted for energies, which are extrapolated from a Gaussian smearing of 0.2 eV. Each energy had a search for lower electronic states. rev-vdW-DF2's also tested for a magnet, and the other methods have spin only where it found one. Wavenumbers are with the slab held still, so by the reduced mass the stretch of a bond to one of its atoms is too low, by up to about half where that atom is much the lighter. Reactants and products are each at their lowest found, and apart, from runs that aren't among those timed here. Atoms count as bonded within 1.22 times the sum of their covalent radii plus 0.1 Å, and hollows of different stacking aren't told apart.", "search": "The learned potential PET-MAD began 18 scans and 40 guesses with the bonds half made, and refined the lowest, which it also tried at 24 other places. Another learned potential climbed from 32 copies of the lowest tops. DFT tried 2 of the lowest paths, and a lower one may exist. Moves between sites and conformers are taken to be faster than the step. One calculator jumped between all these structures, which is the likely cause of any warning on its trajectory's energy.", "known_errors": ["Against 15 barriers of small molecules on Ru, Rh, Ir and NiAl, derived from measurements (three are those of functionals that match molecular beams, one of them RPBE), the mean absolute error was 0.41 eV (46% of the mean size) in rev-vdW-DF2, 0.50 (55%) in r²SCAN+rVV10, 0.35 (39%) in optB88-vdW and 0.16 (18%) in RPBE. On average rev-vdW-DF2 put the 7 from the gas 0.56 eV (77%) too low, the 5 splittings on the surface 0.29 eV (31%) too low and the 3 recombinations 0.28 eV (22%) too high. In rev-vdW-DF2, 29 differences between them of over 0.2 eV (0.87 on average) were 58% off, and 86% had the right sign. So rev-vdW-DF2 missed our pass mark (0.2 eV and 25%, with differences under 50% off and 85% right in sign). RPBE met it. Trends between faces are barely tested. No measured case had a halogen, a precursor or a large ligand, or was on Mo or a silicide.", "A random 162 steps were searched again on PET-MAD alone, about three times as hard and from another seed. In rev-vdW-DF2 its top was over 0.1 eV lower (about 14% of a typical barrier) in 24, and that much higher in 11. Only 10 of the lower ones were converged saddles that lead to the products, and those were at most 0.5 eV lower.", "As a test of the program alone, VASP made r²SCAN+rVV10 single points on the same structures for 1099 steps of smaller fragments without spin. Its barriers differed from our DFT code's by a mean 0.004 eV (0.6% of their mean size), and by at most 0.03."], "outcome": "The top is a saddle that was converged on DFT's forces, with a negative curvature along its mode. DFT relaxations from its two sides gave the structures before and after it. Those could stop at 0.05 eV/Å, so either may be a shelf and no true minimum.", "top_above_the_reactants_eV": {"rev-vdW-DF2": 0.6, "r²SCAN+rVV10": 0.56, "optB88-vdW": 0.63, "RPBE": 0.64, "range": "0.08 eV, 13% of their mean size (0.07 eV without RPBE)"}, "reaction_energy_eV": {"rev-vdW-DF2": -0.11, "r²SCAN+rVV10": -0.24, "optB88-vdW": -0.11, "RPBE": -0.11, "range": "0.13 eV, 91% of their mean size (0.13 eV without RPBE)", "signs": "agree"}, "rates": {"about": "By transition-state theory, at kT/h over the highest in free energy of the top and the two sides, with no tunnelling, diffusion or count of equivalent paths. Where two fragments meet, a constant is per site, and is to be multiplied by both coverages. The adsorbate's atoms vibrate harmonically on a rigid slab, with imaginary modes and those under 50 cm⁻¹ raised to that, which understates the entropy of what is loosely bound.", "°C": [200, 300, 400], "forward": {"rev-vdW-DF2_zero_point_change_to_the_top_eV": -0.05, "rev-vdW-DF2_prefactor_over_the_top_at_300_°C_per_s": "5.2e+12", "log10_rate_constant_per_s": {"rev-vdW-DF2": [6.8, 7.9, 8.6], "r²SCAN+rVV10": [7.2, 8.2, 8.9], "optB88-vdW": [6.5, 7.6, 8.4], "RPBE": [6.3, 7.5, 8.3], "range": [0.9, 0.7, 0.6], "range_without_RPBE": [0.7, 0.6, 0.5]}}, "backward": {"rev-vdW-DF2_zero_point_change_to_the_top_eV": -0.02, "rev-vdW-DF2_prefactor_over_the_top_at_300_°C_per_s": "1.4e+12", "log10_rate_constant_per_s": {"rev-vdW-DF2": [4.8, 6.1, 7.0], "r²SCAN+rVV10": [3.8, 5.3, 6.3], "optB88-vdW": [4.5, 5.8, 6.8], "RPBE": [4.3, 5.7, 6.6], "range": [1.0, 0.8, 0.7], "range_without_RPBE": [1.0, 0.8, 0.7]}}}, "in_rev-vdW-DF2": {"apart": {"CH3C(C)O*": "C to 3 Rh; C to 1 Rh; O to 1 Rh", "CH3CO*": "C to 1 Rh; O to 1 Rh", "C*": "C to 3 Rh"}, "along_the_path": {"before": {"eV_against_the_top_on_the_structures_mesh": -0.59, "parting_C1–C2_Å": 1.46, "bonded": "C to 3 Rh; C to 1 Rh; O to 1 Rh"}, "top": {"eV_against_the_top_on_the_structures_mesh": 0.0, "parting_C1–C2_Å": 1.96, "bonded": "C to 3 Rh; C to 1 Rh; O to 1 Rh"}, "after": {"eV_against_the_top_on_the_structures_mesh": -0.72, "parting_C1–C2_Å": 3.84, "bonded": "C to 3 Rh; C to 1 Rh; O to 1 Rh"}}, "at_the_top": {"bonds_to_the_slab_Å": {"C1–Rh(s)": [1.89, 1.91, 2.0], "C2–Rh(s)": [2.04], "O7–Rh(s)": [2.12]}, "own_bonds_Å": {"C2–C3": 1.5, "C3–H4": 1.1, "C3–H5": 1.1, "C3–H6": 1.09, "C2–O7": 1.26}, "bader_charge_e": -0.53, "bader_charges_e": {"C1": -0.4, "C2": 0.74, "C3": 0.03, "H4": 0.05, "H5": 0.05, "H6": 0.04, "O7": -1.04}, "work_function_eV": {"clean": 5.43, "with_it": 5.01}, "d_band_centre_of_the_bonded_atoms_when_clean_eV": -1.77, "largest_move_of_a_slab_atom_Å": 0.12, "wavenumbers_cm-1": "351i 122 133 153 215 275 332 442 534 550 580 929 964 1054 1327 1384 1410 1414 2935 2998 3053", "structure_Å": "C1 0.00 0.00 1.13; C2 -1.73 -0.26 2.02; C3 -1.59 -1.14 3.22; H4 -1.33 -0.53 4.10; H5 -2.56 -1.63 3.40; H6 -0.82 -1.91 3.05; O7 -2.40 0.81 2.09; Rh(s) -1.45 -0.92 0.11; Rh(s) -0.02 1.55 0.04; Rh(s) 1.34 -0.91 0.11; Rh(s) -2.78 1.46 0.10"}}, "run_times": ["a search for a fragment's poses with the learned potential PET-MAD (71 atoms): 174 s on 16 vCPUs (AMD EPYC).", "a search for a step's saddles with the learned potential PET-MAD (71 atoms): 367 s on 16 vCPUs (AMD EPYC).", "rev-vdW-DF2 search for a saddle and its ends in our DFT code, with the learned potential PET-MAD choosing the steps (71 atoms): 475 s on 16 vCPUs (AMD EPYC).", "rev-vdW-DF2 relaxation of a slab in our DFT code (64 atoms): 27 s on 16 vCPUs (AMD EPYC).", "rev-vdW-DF2 single point on a slab in our DFT code, with a search for lower electronic states, 3 runs (64 to 71 atoms): 18 to 351 s each on 16 vCPUs (AMD EPYC).", "r²SCAN+rVV10 single point on a slab in our DFT code, with a search for lower electronic states, 2 runs (64 to 71 atoms): 101 to 168 s each on 16 vCPUs (AMD EPYC).", "optB88-vdW single point on a slab in our DFT code, with a search for lower electronic states, 2 runs (64 to 71 atoms): 40 to 58 s each on 16 vCPUs (AMD EPYC).", "RPBE single point on a slab in our DFT code, with a search for lower electronic states, 2 runs (64 to 71 atoms): 29 to 32 s each on 16 vCPUs (AMD EPYC).", "searches for saddles and their ends with a learned potential, and not DFT (71 atoms): 32 s on one shared H100.", "rev-vdW-DF2 force constants of an adsorbate by finite differences in our DFT code, 2 runs (71 atoms): 217 to 377 s each on 16 vCPUs (AMD EPYC)."]}